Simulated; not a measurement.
{"formula": "Ba2Si3O8", "space_group": "P2_1", "property": "self-trapping of a carrier as a small polaron", "of": {"carrier": "electron"}, "method": {"name": "r²SCAN supercell at one k-point, searched from several distortions in PBEsol, with the carrier's self-interaction avoided by taking its energy from an orbital of the distorted, neutral cell and its forces from a run with a twentieth of it, and corrected for the cell's size", "program": "VASP 6.6.1, with our DFT code for the permittivities, and pydefect 0.10.1 for the correction", "known_error": "In 34 cases in oxides and halides, of which only three were free holes, it agreed with measurement on whether a carrier traps itself."}, "notes": ["A starting distortion around a single atom was calculated for Ba, and for no other element. A lower state may have been missed, since the starting structures covered three of the four sites of Ba.", "Only a few of the crystal's bonds and sites were distorted, so a trap elsewhere isn't ruled out.", "The remaining notes are on the crystal's structure and ground state.", "The gap in r²SCAN is typically 20 to 30% too narrow, by our tests."], "structure": {"cell": {"a": 12.47, "b": 4.693, "c": 13.992, "beta": 93.49}, "sites": [["Ba", "2a", 0.0819, 0, 0.1107], ["Ba", "2a", 0.083, 0.9547, 0.6112], ["Ba", "2a", 0.356, 0.4678, 0.5308], ["Ba", "2a", 0.3568, 0.4554, 0.0329], ["Si", "2a", 0.1498, 0.0221, 0.3886], ["Si", "2a", 0.1506, 0.9311, 0.8884], ["Si", "2a", 0.2236, 0.4323, 0.7752], ["Si", "2a", 0.224, 0.5289, 0.2758], ["Si", "2a", 0.4715, 0.5256, 0.812], ["Si", "2a", 0.475, 0.5268, 0.3123], ["O", "2a", 0.0293, 0.9531, 0.4153], ["O", "2a", 0.0309, 0.0097, 0.9152], ["O", "2a", 0.1409, 0.6031, 0.8424], ["O", "2a", 0.1469, 0.356, 0.3475], ["O", "2a", 0.184, 0.8576, 0.2898], ["O", "2a", 0.1898, 0.1003, 0.7923], ["O", "2a", 0.213, 0.4494, 0.1659], ["O", "2a", 0.2135, 0.499, 0.6644], ["O", "2a", 0.2352, 0.9539, 0.9787], ["O", "2a", 0.2347, 0.9815, 0.4778], ["O", "2a", 0.3428, 0.49, 0.8272], ["O", "2a", 0.3457, 0.4971, 0.3253], ["O", "2a", 0.4649, 0.9468, 0.5886], ["O", "2a", 0.4657, 0.9443, 0.0901], ["O", "2a", 0.4962, 0.8587, 0.7855], ["O", "2a", 0.4986, 0.3592, 0.7136]], "relaxed_in": "r²SCAN", "starting_structure": "a calculated one from the Materials Project"}, "values": {"trapping_energy_eV": 0.0}, "ground_state": {"method": "r²SCAN", "program": "our DFT code", "energy_above_hull_meV_per_atom": 0, "magnetic_order": "none"}, "notes_on_the_results": {"notes": ["The supercell has 104 atoms, and its images lie 9.4 Å apart. In that cell, at one mean-value k-point, away from Γ, VASP relaxed four starting distortions with PBEsol, in which none bound the electron, and then the likeliest of them with r²SCAN. In r²SCAN, at that k-point, the undistorted cell's lowest empty orbital is 58% on O, 33% on Ba and 10% on Si, counting only what lies within spheres about the atoms, which would miss much of it if it is s-like.", "No self-trapped electron was found. Held on and around one Ba (one with 8 O neighbours), it costs 0.12 eV more than a free electron at the conduction-band bottom, and is on the verge of spreading out. So the trapping energy is given as 0. A large polaron, wider than the cell, isn't ruled out."]}, "run_times": {"this_property": ["Our DFT code, r²SCAN single point (52 atoms, 12 k-points): 16 s on 16 vCPUs (AMD EPYC).", "Our DFT code, r²SCAN DFPT Γ-point phonons, permittivity and Born charges with their ground state (52 atoms, 12 k-points, further k-points of its own for the field's response): 7.2 min on 16 vCPUs (AMD EPYC).", "pydefect, finite-size charge corrections, 5 runs: 3 to 14 s each on 4 vCPUs (AMD EPYC), summing to 31 s."]}}